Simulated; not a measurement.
{"formula": "BiVO4", "space_group": "I4_1/amd", "property": "the elastic constants, and the bulk, shear and Young's moduli", "method": {"name": "small strains, starting from the crystal as relaxed in r²SCAN+D3", "program": "our DFT code", "run_in": "r²SCAN+D3", "as_run": ["Our DFT code strained the relaxed crystal, in r²SCAN+D3."], "in_general": "The cell is strained slightly along each independent direction, its atoms are relaxed, and the elastic constants are read from the stresses, in the ground state's own method and magnetic order. The moduli are Hill's means for a dense polycrystal at 0 K. They say how a perfect crystal gives at first, and nothing of when it yields or breaks. Our DFT code, VASP or ABINIT gives the forces and stresses, and our own scripts fit the constants to them. Outside our DFT code they also relax the atoms, and they correct VASP's stress for its cutoff."}, "notes": ["Our DFT code strained the relaxed crystal, in r²SCAN+D3."], "caution": "Some of these results are doubtful; see the notes after them.", "values": {"bulk_modulus_in_GPa": 129, "shear_modulus_in_GPa": 38, "Young's_modulus_in_GPa": 104}, "structure": {"origin_choice": 2, "cell": {"a": 7.276, "c": 6.432}, "sites": [["Bi", "4a", 0, 0.75, 0.125], ["V", "4b", 0, 0.25, 0.375], ["O", "16h", 0, 0.0685, 0.2059]], "relaxed_in": "r²SCAN+D3", "starting_structure": "a measured one from the Crystallography Open Database"}, "notes_on_the_results": {"notes": ["Elastic constants in GPa (atoms relaxed under strains of about 1%, x along a and y in the plane of a and b): C₁₁ = 215, C₁₂ = 47.4, C₁₃ = 92.7, C₃₃ = 292, C₄₄ = 38.2, C₆₆ = 8.8.", "A polycrystal, by Hill's mean: bulk modulus 129 GPa, shear modulus 37.9 GPa, Young's modulus 104 GPa, Poisson's ratio 0.37. The crystal is so anisotropic that the mean is only a rough guide, since Reuss's and Voigt's bounds put the shear modulus between 26.1 and 49.7 GPa."]}, "run_times": {"this_calculation": ["Our DFT code, r²SCAN+D3 relaxation in a fixed cell for the elastic constants, 4 runs (12 atoms, 5×5×5 k-mesh): from 8 s (4 steps) to 32 s (6 steps) on 16 vCPUs, summing to 63 s."]}}